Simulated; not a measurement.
{"formula": "CuRhSnS4", "space_group": "Imma", "property": "Seebeck coefficient against doping and temperature", "of": {"carriers": "electrons"}, "method": {"name": "Boltzmann equation at a constant relaxation time, on r²SCAN's bands with spin–orbit coupling", "program": "The DFT code and BoltzTraP2 26.3.1", "known_error": "In our tests on 18 doped crystals with gaps under 1 eV in r²SCAN, it missed 76 measured coefficients by 24 μV/K in the median, and nine in ten by under 100."}, "notes": ["BoltzTraP2 interpolated the bands from 321 k-points that symmetry leaves distinct, and misses further points near the edges by about 1 meV.", "Each mass is that of one parabolic band with as many electrons and the same conductivity or Seebeck coefficient. Those are of the electrons alone, and count the undoped crystal's own among them.", "The values without an axis are for grains of all orientations side by side.", "While one sign of carrier conducts, the coefficient depends on how the relaxation time changes with energy, and not on its length. The second set of values has scattering in proportion to the density of states, which in doped crystals missed measurements by more, nearly always falling short, and sometimes had the wrong sign.", "The highest power factor is sought among the dopings of 10¹⁷ to 10²¹ per cm³ that give the coefficient the carriers' own sign, and leave the Fermi level within 0.5 eV of the gap.", "Doping only moves the Fermi level in the static crystal's bands, which is crude at 10²¹ per cm³. Phonon drag and polarons are left out, and whether the crystal can be so doped or so heated isn't calculated.", "The remaining notes are on the crystal's structure and ground state.", "r²SCAN puts Cu's and Ag's filled d levels too high, so such a compound's gap is typically 0.6 to 1.1 eV too narrow, and can close."], "caution": "Some of these results are doubtful; see the notes after them.", "structure": {"cell": {"a": 7.175, "b": 7.209, "c": 10.108}, "sites": [["Cu", "4e", 0, 0.25, 0.6304], ["Rh", "4c", 0.25, 0.25, 0.25], ["Sn", "4a", 0, 0, 0], ["S", "8h", 0, 0.0265, 0.2498], ["S", "8i", 0.2487, 0.25, 0.4864]], "relaxed_in": "r²SCAN", "starting_structure": "a calculated one from the Alexandria database"}, "values": {"net_doping_per_cm3": [1e+18, 1e+19, 1e+20, 1e+21], "seebeck_coefficient_microvolt_per_K": {"300 K": [-529, -334, -162, -54], "600 K": [-639, -443, -253, -101], "900 K": [-445, -491, -309, -137]}, "seebeck_coefficient_with_scattering_by_density_of_states_microvolt_per_K": {"300 K": [-453, -260, -103, -20], "600 K": [-560, -364, -180, -45], "900 K": [-467, -419, -233, -75]}, "seebeck_coefficient_by_axis_microvolt_per_K": {"a": {"300 K": [-525, -332, -164, -54], "600 K": [-639, -444, -255, -103], "900 K": [-356, -487, -312, -140]}, "b": {"300 K": [-532, -337, -163, -53], "600 K": [-639, -443, -252, -101], "900 K": [-520, -495, -309, -137]}, "c": {"300 K": [-528, -333, -159, -55], "600 K": [-637, -441, -251, -100], "900 K": [-464, -491, -308, -135]}}, "conductivity_over_relaxation_time_1e18_per_ohm_m_s": {"300 K": [0.056, 0.56, 5.4, 47], "600 K": [0.052, 0.52, 5.1, 45], "900 K": [0.12, 0.49, 4.6, 41]}, "conductivity_over_relaxation_time_by_axis_1e18_per_ohm_m_s": {"a": {"300 K": [0.054, 0.53, 5.1, 45], "600 K": [0.05, 0.5, 4.9, 43], "900 K": [0.13, 0.48, 4.5, 41]}, "b": {"300 K": [0.061, 0.61, 6.0, 52], "600 K": [0.057, 0.57, 5.6, 49], "900 K": [0.13, 0.54, 5.1, 45]}, "c": {"300 K": [0.053, 0.53, 5.1, 44], "600 K": [0.048, 0.48, 4.7, 41], "900 K": [0.11, 0.45, 4.3, 38]}}, "undoped_seebeck_coefficient_microvolt_per_K": {"600 K": -410, "900 K": -356}, "undoped_seebeck_coefficient_with_scattering_by_density_of_states_microvolt_per_K": {"600 K": -547, "900 K": -433}, "undoped_seebeck_coefficient_by_axis_microvolt_per_K": {"a": {"600 K": -160, "900 K": -232}, "b": {"600 K": -637, "900 K": -469}, "c": {"600 K": -504, "900 K": -384}}, "undoped_conductivity_over_relaxation_time_1e18_per_ohm_m_s": {"600 K": 0.0032, "900 K": 0.1}, "undoped_conductivity_over_relaxation_time_by_axis_1e18_per_ohm_m_s": {"a": {"600 K": 0.0039, "900 K": 0.11}, "b": {"600 K": 0.0031, "900 K": 0.1}, "c": {"600 K": 0.0028, "900 K": 0.092}}, "undoped_carriers_of_each_sign_per_cm3": {"600 K": 4.6e+16, "900 K": 1.7e+18}, "fermi_level_above_the_conduction_band_bottom_eV": {"300 K": [-0.09, -0.03, 0.05, 0.22], "600 K": [-0.24, -0.12, 0.01, 0.2], "900 K": [-0.36, -0.25, -0.06, 0.18]}, "conductivity_mass_in_electron_masses": {"300 K": [0.5, 0.51, 0.52, 0.6], "600 K": [0.54, 0.55, 0.55, 0.63], "900 K": [0.6, 0.6, 0.61, 0.68]}, "seebeck_mass_in_electron_masses": {"300 K": [1.3, 1.3, 1.5, 1.8], "600 K": [1.6, 1.6, 1.6, 1.8], "900 K": [1.7, 1.7, 1.7, 1.8]}, "highest_power_factor_over_relaxation_time_1e10_W_per_m_K2_s": {"300 K": 16, "600 K": 47, "900 K": 78}, "doping_at_that_power_factor_per_cm3": {"300 K": 3e+20, "600 K": 6e+20, "900 K": 9e+20}, "seebeck_coefficient_at_that_power_factor_microvolt_per_K": {"300 K": -106, "600 K": -126, "900 K": -147}, "gap_of_these_bands_eV": 0.85}, "ground_state": {"method": "r²SCAN", "program": "dft", "energy_above_hull_meV_per_atom": 0, "magnetic_order": "none"}, "notes_on_the_results": {"notes": ["The undoped crystal's own electrons and holes change the coefficient by 10 μV/K or more up to 10¹⁹ per cm³ at 900 K, and the second set's often at heavier doping and lower temperature too. Those values hang on the gap, and on giving electrons and holes the same relaxation time. r²SCAN usually makes a gap too narrow. HSE06 gives these bands a gap of 1.55 eV.", "The bands have a gap of 0.85 eV, against a gap of 0.85 eV without spin–orbit coupling.", "Within 0.3 eV of their bottom, the conduction bands have minima at a point near k = (0.44, 0.51, 0.01) (4 valleys), at the zone-boundary point k = (0, 0, 1) (one valley, 0.04 eV higher), at Γ (one valley, 0.07 eV higher) and at the zone-boundary point k = (0, 0, 1) (one valley, 0.16 eV higher). Here k is in the reciprocal axes of the conventional cell. Valleys with a barrier of under 15 meV between them count as one.", "The undoped values hang on the gap, and the coefficient above all on the assumption that electrons and holes have the same relaxation time. At 600 K they hold only for a perfect crystal, since a real one's defects can outnumber so few carriers. At 300 K the gap is too wide for the sums to give them."]}, "run_times": {"this_property": ["r²SCAN+SOC single point with band energies, 4 runs (14 atoms, 4×4×4 k-mesh): from 14 s (bands at 5 k-points) to 58 s (bands at 176 k-points) on 16 vCPUs (AMD EPYC), summing to 2.2 min.", "BoltzTraP2, band interpolation and Boltzmann transport (14 atoms, 13 bands, 321 irreducible k-points): 11 s on 4 vCPUs (Intel Xeon).", "BoltzTraP2, band interpolation and search for valleys (14 atoms, 13 bands, 321 irreducible k-points): 9 s on 4 vCPUs (Intel Xeon).", "Together these used 37 vCPU-minutes."]}}